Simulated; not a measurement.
{"property": "XPS core-level shifts at a defect", "host": "zinc-blende GaP", "formula": "GaP", "space_group": "F-43m", "defect": "Mg on a site of Ga next to an interstitial H", "symbol": "Mg_Ga–H_i(0)", "charge": 0, "series": ["Core-level shifts of Mg in zinc-blende GaP", "Core-level shifts of the host's atoms around a guest on a site of Ga next to an interstitial H in zinc-blende GaP"], "method": "Every value is calculated by DFT, and not measured, in the plane-wave PAW program VASP 6.6.1. The cell has 216 sites, on a lattice from r²SCAN in our DFT code, with one mean-value k-point, a cutoff of 410 eV, a finer grid for the density than usual and the PAW files Ga_GW, H, Mg_GW and P_GW. The start is the lowest state of this charge in an earlier search of many sites, shapes and spins, in r²SCAN and HSE06. Its relaxation is in the meta-GGA r²SCAN, as a closed shell. That state's bonds, charges and core levels are used to choose at most three atoms, within 5.5 Å of the defect. On that structure, r²SCAN, the screened hybrid HSE06 and the GGA PBEsol give each one's binding energy as the difference of two total energies (ΔSCF), without and with a whole core hole. Its electron leaves the cell, the valence electrons relax, and the atoms and the other core electrons are held. The hole has no spin, and there is no spin–orbit coupling. Such an energy holds a constant of the PAW file, so only its shift is given, from a reference in the same supercell. Our own code aligns each cell with the perfect one by its far atoms' core levels, and takes out the potential of a charged defect's images, as Kumagai and Oba's point charges (Phys. Rev. B 89, 195205) in the crystal's calculated static permittivity. Bader charges are from critic2, with the smooth valence density summed in the whole density's basins, so they can differ from all-electron ones. The warm-ups start from neutral atoms' density, which in a charged cell draws a harmless warning from VASP's mixer (BRMIX).", "definitions": "A positive shift is to a higher binding energy. It's that between two peaks of one sample, with one Fermi level, in the limit of few defects. A defect that moves the Fermi level also moves all the peaks together, which isn't counted. A charged defect's own potential is counted, with no screening by free carriers or by a nearby defect of the other sign. The initial-state part is from the Kohn–Sham core level in the ground state, and the screening part is the rest, which is negative where the electrons screen the hole better than at the reference. The final state is the one that an SCF with a closed shell reached, and there are no satellites, widths or intensities. Few atoms lie beside a dilute defect, so a shift doesn't show that its peak could be seen. A small v is a vacancy.", "lab_check": "This method missed its lab check, whose mark was a mean miss of 25%. On 36 shifts of a host's atom with one or two known bonds changed, r²SCAN's mean miss was 0.63 eV, or 56% of the measured shifts' mean size (59% in HSE06 and 52% in PBEsol). Of the 34 that were measured at 0.3 eV or more, it gave 33 the right sign and 1 almost no shift, but it gave the smaller shift of Si–H in silicon the wrong sign. All are lines of O, C, Si, Ge or As, so no metal's line was checked, and none was measured at a lone defect in a bulk crystal. They are of the same bond at a surface, at an interface or in a film, where its strain, screening and charge differ. Our shift was too large in 13 of the 14 where our defect was charged (mostly O–H), and too small in 15 of the 22 where it was neutral. On 6 shifts between two forms of a guest, mostly in heavily doped or implanted samples, r²SCAN's mean miss was 2.55 eV (89%), with every sign right. Most of that miss is from two shifts in SiO₂ between forms of opposite charge, which it made about 2.5 times too large.", "known_error": "In our tests in r²SCAN, a cell about twice as large moved 35 shifts at 16 charged defects by a mean 0.02 eV (1.5% of their mean size) and at most 0.08, and 12 shifts at 6 neutral ones by a mean 0.04 eV (6%) and at most 0.15, at a deep defect in silicon. A cutoff of 600 eV with harder PAW files for the light elements moved 20 shifts by a mean 0.01 eV (0.7%). Like atoms' core levels in the perfect cells differ by up to 0.04 eV, and mostly by under 0.01, so a shift of under 0.1 eV means little. Searching 61 defects again, with three times the random moves, found a lower state at 7 of their 183 stable charges (4%).", "notes": ["H has no core level.", "With one k-point, atoms that should be alike beside a deep defect in silicon can differ in their places and shifts, and the most shifted of them is the one given. This host has shown the same error.", "In our test on one pair of gas molecules, the frozen core of this PAW file for Mg made the Mg 2p shift 13% larger than all-electron ΔSCF's in PySCF.", "In our tests on a few gas molecules, the frozen core of this PAW file for P made P 2p shifts about 8% larger than all-electron ΔSCF's in PySCF."], "lines": [{"line": "Mg 2p", "atom": "Mg1", "which": "the defect's own Mg", "neighbours_in_r²SCAN": "1 H at 1.94 Å and 3 P at 2.39 to 2.42 Å", "Bader_charge_in_r²SCAN_e": 1.54, "against": "the line of Mg_Ga(-1) in the same crystal", "shift_eV": {"r²SCAN": 0.97, "HSE06": 0.99, "PBEsol": 0.9}, "agreement_between_methods": "The three methods agree on the sign. They span 0.09 eV, or 9% of their mean size.", "parts_in_r²SCAN_eV": {"initial_state": 0.93, "screening": 0.04}, "alignment_and_images_included_in_r²SCAN_eV": 0.22, "reference_sites_in_r²SCAN": [{"neighbours": "4 P at 2.46 Å", "Bader_charge_e": 1.55}]}, {"line": "P 2p", "atom": "P3", "which": "a P that is bonded to H, and is on or near a site of its own, 1.4 Å from the nearest part of the defect", "neighbours_in_r²SCAN": "1 H at 1.41 Å and 3 Ga at 2.37 to 2.38 Å", "Bader_charge_in_r²SCAN_e": -0.06, "against": "the line of P in the perfect crystal", "shift_eV": {"r²SCAN": 0.81, "HSE06": 0.81, "PBEsol": 0.69}, "agreement_between_methods": "The three methods agree on the sign. They span 0.12 eV, or 16% of their mean size.", "parts_in_r²SCAN_eV": {"initial_state": 0.59, "screening": 0.22}, "alignment_and_images_included_in_r²SCAN_eV": 0.0, "reference_sites_in_r²SCAN": [{"neighbours": "4 Ga at 2.36 Å", "Bader_charge_e": -0.8}]}, {"line": "P 2p", "atom": "P4", "which": "of the P at and around the defect, the one with the largest initial-state shift, which is on or near a site of its own, 2.4 Å from the nearest part of the defect", "neighbours_in_r²SCAN": "3 Ga at 2.32 to 2.34 Å and 1 Mg at 2.39 Å", "Bader_charge_in_r²SCAN_e": -1.1, "against": "the line of P in the perfect crystal", "shift_eV": {"r²SCAN": -0.48, "HSE06": -0.48, "PBEsol": -0.45}, "agreement_between_methods": "The three methods agree on the sign. They span 0.03 eV, or 6% of their mean size.", "parts_in_r²SCAN_eV": {"initial_state": -0.59, "screening": 0.11}, "alignment_and_images_included_in_r²SCAN_eV": 0.0, "reference_sites_in_r²SCAN": [{"neighbours": "4 Ga at 2.36 Å", "Bader_charge_e": -0.8}]}], "structure_in_r²SCAN": {"shape": "One Mg lies 0.57 Å from a 4-fold site of Ga, with 1 H at 1.94 Å and 3 P at 2.39 to 2.42 Å. One H lies between the sites, with 1 P at 1.41 Å. Those two atoms are 1.94 Å apart.", "largest_force_eV_per_Å": 0.03, "triplet_above_the_closed_shell_at_this_structure_and_k_point_eV": 2.14, "nearest_and_most_shifted_atoms": {"columns": "atom, x, y and z (Å from the defect's middle), Bader charge (e), and initial-state shift (eV; Ga 2p, Mg 2p and P 2p) from its own site in the perfect crystal, or for one of the defect's own atoms from its reference. The initial-state shifts of Ga are rough here, with the d shell frozen, which has moved them by up to 0.6 eV, or more than their size", "rows": ["Mg1 -0.462 0.461 0.718 +1.54 +0.93", "H2 0.462 -0.461 -0.717 -0.59 –", "P3 1.382 -1.383 -1.245 -0.06 +0.59", "P4 -1.618 -1.332 1.807 -1.10 -0.59", "P5 1.331 1.617 1.806 -1.10 -0.59", "P6 -1.589 1.589 -1.104 -1.08 -0.54", "Ga7 2.654 0.190 -2.478 +0.79 +0.07", "Ga8 -0.191 -2.654 -2.478 +0.79 +0.07", "Ga9 2.597 -2.598 0.408 +0.80 +0.20", "Ga10 -2.920 0.117 3.107 +0.79 -0.07", "Ga11 -0.117 2.919 3.107 +0.79 -0.07", "Ga12 -2.911 2.911 0.309 +0.79 -0.06", "P13 1.202 1.529 -3.756 -0.80 +0.06", "P14 -1.529 -1.203 -3.756 -0.80 +0.06", "Ga15 -0.166 2.907 -2.396 +0.80 -0.06", "Ga16 -2.908 0.166 -2.395 +0.80 -0.06", "Ga17 -0.175 -2.597 3.120 +0.80 -0.09", "Ga18 2.597 0.175 3.120 +0.80 -0.09", "P19 3.930 -3.930 -1.019 -0.80 +0.09"]}, "references": {"Mg_Ga(-1)": "One Mg lies on a 4-fold site of Ga, with 4 P at 2.46 Å."}, "primitive_cell_Å": ["2.7260 -2.7260 0.0000", "-2.7260 0.0000 -2.7260", "2.7260 2.7260 0.0000"], "supercell_matrix": [[-3, -6, -3], [-3, 0, 3], [-3, 0, -3]], "nearest_image_Å": 16.4}, "run_times": ["r²SCAN relaxation in VASP, with core levels and a triplet's single point, 2 runs (216 to 217 atoms): 816 to 1,134 s each on 16 vCPUs (AMD EPYC).", "r²SCAN relaxation of the perfect cell in VASP, with core levels (216 atoms): 505 s on 16 vCPUs (AMD EPYC).", "r²SCAN single point in VASP, and its Bader charges in critic2, 3 runs (216 to 217 atoms): 649 to 823 s each on 16 vCPUs (AMD EPYC).", "r²SCAN single points without a core hole and with each, in VASP, from a semilocal warm-up, 3 runs (216 to 217 atoms): 912 to 1,701 s each on 16 vCPUs (AMD EPYC, Intel Xeon).", "HSE06 single point without a core hole, in VASP, from a semilocal warm-up, 3 runs (216 to 217 atoms): 1,654 to 2,144 s each on 16 vCPUs (AMD EPYC, Intel Xeon).", "HSE06 single point with a core hole, in VASP, from a semilocal warm-up, 5 runs (216 to 217 atoms): 1,521 to 2,580 s each on 16 vCPUs (AMD EPYC, Intel Xeon).", "PBEsol single points without a core hole and with each, in VASP, from a semilocal warm-up, 3 runs (216 to 217 atoms): 450 to 1,372 s each on 16 vCPUs (AMD EPYC).", "PBEsol single point without a core hole, in VASP, from a semilocal warm-up (216 atoms): 176 s on 16 vCPUs (Intel Xeon)."]}